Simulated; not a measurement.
{"step": "CH3* → CH2* + H*", "covered_by": "CH3*, 7 in the cell, or 7.7 a nm²", "face": "CoAl(110)", "about": "Part of a network of reactions for the thermal atomic layer deposition of CoAl on itself. The slab was cut from the crystal at rev-vdW-DF2's lattice (a = 2.839 Å), and is 6.2 Å thick, with its lowest 50% of atoms held and Al and Co outermost. It's the face that NiAl and RhAl have lowest in rev-vdW-DF2, and its surface energy is 5% above that of CoAl's own lowest, (210), at the middle of the film's range of chemical potentials. In rev-vdW-DF2's tests of this slab with Cl, CO and an adatom, a finer k-mesh than the energies' moved an energy of adsorption by up to 0.02 eV (0.8%), a wider cell (where the site was the same) by 0.006 eV (0.3%), and more held layers by 0.04 eV (1.9%), where the percentages are of those energies' mean size. The clean slab has no moment in rev-vdW-DF2, but r²SCAN+rVV10 has a magnetic state that is 41 meV an atom lower, which isn't used.", "method": "Plane-wave PAW DFT in our DFT code. rev-vdW-DF2 made the structures and vibrations, from starts that learned potentials proposed, and r²SCAN+rVV10, optB88-vdW and RPBE are single points on those structures. optB88-vdW is close kin to rev-vdW-DF2, so their agreement shows little. RPBE has no dispersion, so it binds large fragments too weakly, to the slab and to each other. A star marks what is adsorbed. Energies are electronic, with no zero-point energy unless they say so. PET-MAD ran with D3 dispersion. The slab is Al32Co32, with its lowest 32 atoms held, in a cell of 0.91 nm² by 22.5 Å, with a dipole correction. Its k-mesh is 2×2 shifted for structures and 3×3 shifted for energies, which are extrapolated from a Gaussian smearing of 0.2 eV. Each energy had a search for lower electronic states. rev-vdW-DF2's also tested for a magnet, and the other methods have spin only where it found one. In a bond or a structure the slab's atoms are marked (s) and the layer's (l), and z is from the slab's highest atom under the layer alone. Atoms count as bonded within 1.22 times the sum of their covalent radii plus 0.1 Å, and hollows of different stacking aren't told apart. Wavenumbers are with the slab held still, so by the reduced mass the stretch of a bond to one of its atoms is too low, by up to about half where that atom is much the lighter. The layer is held still too, so the stretch of a heavy atom's bond to one of its light atoms can be several times too low. The layer's copies are spectators, and whatever the equation names is added to them. Every structure has that same count, which stay whole on the slab but are arranged anew, and its energy is taken against the layer alone, as its own search arranged it, which needn't be the lowest way. What is added can squeeze the spectators into the rest of a small cell, which can cost more than on a wide face at this coverage. Only a metal atom that is added, bare or in a complex, may bond to spectators, and not if one of its ligands is their like. Any other bond to one counts as another species, and so as another step. Whether such a layer would form, or last at a process's temperature, isn't tested here. Each reactant and product is at its lowest found, in a cell of its own with the whole layer.", "the_layer_alone_in_rev-vdW-DF2": {"copies_by_their_bonds": {"C to 1 Al and 1 Co": 4, "C to 1 Co": 2, "C to 1 Al and 2 Co": 1}}, "search": "The learned potential PET-MAD began 18 scans and 40 guesses with the bonds half made, tried tops in 64 further arrangements of the spectators, and refined the lowest. DFT tried 3 of its lowest paths, and a lower one may exist. Moves between sites, of the spectators too, are taken to be faster than the step.", "known_errors": ["Against 15 barriers of small molecules on Ru, Rh, Ir and NiAl, derived from measurements (three are those of functionals that match molecular beams, one of them RPBE), the mean absolute error was 0.41 eV (46% of the mean size) in rev-vdW-DF2, 0.50 (55%) in r²SCAN+rVV10, 0.35 (39%) in optB88-vdW and 0.16 (18%) in RPBE. On average rev-vdW-DF2 put the 7 from the gas 0.56 eV (77%) too low, the 5 splittings on the surface 0.29 eV (31%) too low and the 3 recombinations 0.28 eV (22%) too high. In rev-vdW-DF2, 29 differences between them of over 0.2 eV (0.87 on average) were 58% off, and 86% had the right sign. So rev-vdW-DF2 missed our pass mark (0.2 eV and 25%, with differences under 50% off and 85% right in sign). RPBE met it. Trends between faces are barely tested. No measured case had a halogen, a precursor or a large ligand, or was on Mo or a silicide.", "That check is of clean faces. Among spectators only two values were checked, water's binding among O on Ru and CO's barrier to burning among O on Rh (with 0.44 of a layer, against the measured 0.5), and the mean absolute error was 0.18 eV (20% of the mean size) in rev-vdW-DF2, 0.33 (37%) in r²SCAN+rVV10, 0.18 (21%) in optB88-vdW and 0.27 (30%) in RPBE. These are too few for a pass.", "A lower arrangement may exist. A fragment that is no step's reactant has seldom had such a start.", "Of 161 random states and tops on covered faces, a search twice as long from another seed found one lower by over 0.1 eV for 29 (18%), by 1.12 eV at most, and only a higher one for 25. It found one for 1 of the 2 that had none.", "In 14 random cases with no spin in the narrower cells, VASP's r²SCAN+rVV10 gave the saddles' heights over their two ends within 0.008 eV of this program's on average (1.0% of their mean size), and 0.04 eV at worst."], "outcome": "The top is a saddle that was converged on DFT's forces, with a negative curvature along its mode. DFT relaxations from its two sides gave the structures before and after it. Those could stop at 0.05 eV/Å, so either may be a shelf and no true minimum.", "top_above_the_reactants_eV": {"covered": {"rev-vdW-DF2": 0.5, "r²SCAN+rVV10": 0.36, "optB88-vdW": 0.56, "RPBE": 0.57, "range": "0.21 eV, 42% of their mean size (0.20 eV without RPBE)"}, "clean": {"rev-vdW-DF2": 0.39, "r²SCAN+rVV10": 0.43, "optB88-vdW": 0.43, "RPBE": 0.44}}, "top_above_the_products_eV": {"covered": {"rev-vdW-DF2": 0.34, "r²SCAN+rVV10": 0.39, "optB88-vdW": 0.36, "RPBE": 0.36, "range": "0.05 eV, 14% of their mean size (0.05 eV without RPBE)"}, "clean": {"rev-vdW-DF2": 0.5, "r²SCAN+rVV10": 0.62, "optB88-vdW": 0.44, "RPBE": 0.45}}, "reaction_energy_eV": {"covered": {"rev-vdW-DF2": 0.16, "r²SCAN+rVV10": -0.03, "optB88-vdW": 0.2, "RPBE": 0.21, "range": "0.24 eV, 160% of their mean size (0.23 eV without RPBE)", "signs": "too near zero to tell"}, "clean": {"rev-vdW-DF2": -0.11, "r²SCAN+rVV10": -0.19, "optB88-vdW": -0.01, "RPBE": -0.02}}, "rise_of_the_top_from_the_clean_face_eV": {"rev-vdW-DF2": 1.12, "r²SCAN+rVV10": 1.08, "optB88-vdW": 1.02, "RPBE": 1.21, "range": "0.19 eV, 17% of their mean size (0.10 eV without RPBE)", "signs": "agree"}, "rates": {"about": "By transition-state theory, at kT/h over the highest in free energy of the top and the two sides, with no tunnelling, diffusion or count of equivalent paths. Where two fragments meet, a constant is per site, and is to be multiplied by both coverages. The adsorbate's atoms vibrate harmonically on a rigid slab, with imaginary modes and those under 50 cm⁻¹ raised to that, which understates the entropy of what is loosely bound. They leave out the layer's own vibrations and the entropy of its arrangements.", "°C": [200, 300, 400], "forward": {"rev-vdW-DF2_zero_point_change_to_the_top_eV": -0.14, "rev-vdW-DF2_prefactor_over_the_top_at_300_°C_per_s": "5.9e+12", "log10_rate_constant_per_s": {"rev-vdW-DF2": [8.8, 9.6, 10.1], "r²SCAN+rVV10": [10.4, 10.8, 11.2], "optB88-vdW": [8.2, 9.1, 9.7], "RPBE": [8.1, 9.0, 9.6], "range": [2.3, 1.8, 1.6], "range_without_RPBE": [2.2, 1.7, 1.5]}}, "backward": {"rev-vdW-DF2_zero_point_change_to_the_top_eV": -0.01, "rev-vdW-DF2_prefactor_over_the_top_at_300_°C_per_s": "7.6e+12", "log10_rate_constant_per_s": {"rev-vdW-DF2": [9.3, 9.9, 10.4], "r²SCAN+rVV10": [8.7, 9.5, 10.0], "optB88-vdW": [9.1, 9.8, 10.3], "RPBE": [9.1, 9.8, 10.3], "range": [0.6, 0.4, 0.4], "range_without_RPBE": [0.6, 0.4, 0.4]}}}, "in_rev-vdW-DF2": {"apart": {"CH3*": "C to 2 Al and 1 Co", "CH2*": "C to 2 Al and 1 Co", "H*": "H to 1 Al and 2 Co"}, "along_the_path": {"before": {"eV_against_the_top_on_the_structures_mesh": -0.55, "parting_C1–H2_Å": 1.1, "bonded": "C to 2 Al and 1 Co"}, "top": {"eV_against_the_top_on_the_structures_mesh": 0.0, "parting_C1–H2_Å": 1.68, "bonded": "C to 2 Al and 1 Co; H to 1 Co"}, "after": {"eV_against_the_top_on_the_structures_mesh": -0.18, "parting_C1–H2_Å": 2.42, "bonded": "C to 2 Al and 1 Co; H to 1 Co"}}, "at_the_top": {"bonds_to_the_slab_Å": {"C1–Co(s)": [2.0], "C1–Al(s)": [2.14, 2.15], "H2–Co(s)": [1.49]}, "own_bonds_Å": {"C1–H3": 1.11, "C1–H4": 1.11}, "bader_charge_e": -0.95, "bader_charges_e": {"C1": -0.97, "H2": -0.08, "H3": 0.05, "H4": 0.05}, "work_function_eV": {"the_layer_alone": 4.26, "with_it": 4.28}, "moment_of_the_cell_μB": 0.49, "wavenumbers_cm-1": "787i 259 309 403 501 543 742 856 1368 1981 2910 2924", "to_the_nearest_spectators_Å": ["H3–H(l) 2.06", "H4–H(l) 2.06", "H4–H(l) 2.15"], "structure_Å": "C1 0.00 0.00 1.38; H2 -1.37 0.97 1.31; H3 0.57 0.65 2.07; H4 -0.42 -0.76 2.06; Al(s) 1.41 0.74 -0.06; Al(s) -0.23 -1.58 -0.06; Co(s) -1.07 0.75 -0.13; H(l) 1.31 2.54 2.41; H(l) -1.96 -2.08 2.41; H(l) 0.48 -2.69 2.37"}}, "doubts": ["Some of these results are doubtful; see the notes after them."], "notes_on_the_results": {"doubts": ["CH3* has a moment, but r²SCAN+rVV10 would make the whole slab a magnet. So that method ran without spin, and its energy includes rev-vdW-DF2's change with spin, of -0.01 eV.", "CH3* had the program's warning on its electronic state: unconfirmed state.", "CH2* has a moment, but r²SCAN+rVV10 would make the whole slab a magnet. So that method ran without spin, and its energy includes rev-vdW-DF2's change with spin, of -0.01 eV.", "The top has a moment, but r²SCAN+rVV10 would make the whole slab a magnet. So that method ran without spin, and its energy includes rev-vdW-DF2's change with spin, of -0.02 eV."]}, "run_times": ["a search for a fragment's layers with the learned potential PET-MAD (116 atoms): 4,839 s on 16 vCPUs (AMD EPYC).", "anneals by molecular dynamics, and relaxations with a learned potential, and not DFT (92 atoms): 87 s on one shared H100.", "relaxations with a learned potential, and not DFT (92 atoms): 2 s on one shared H100.", "rev-vdW-DF2 relaxation of a slab in our DFT code, 4 runs (92 atoms): 52 to 114 s each on 16 vCPUs (AMD EPYC).", "rev-vdW-DF2 single point on a slab in our DFT code, with a search for lower electronic states, 4 runs (92 to 96 atoms): 17 to 1,199 s each on 16 vCPUs (AMD EPYC).", "a search for a fragment's poses with the learned potential PET-MAD (68 atoms): 111 s on 16 vCPUs (AMD EPYC).", "a search for a step's saddles with the learned potential PET-MAD, 2 runs (68 to 96 atoms): 513 to 765 s each on 16 vCPUs (AMD EPYC).", "a search for a fragment's poses among spectators with the learned potential PET-MAD (96 atoms): 497 s on 16 vCPUs (Intel Xeon).", "rev-vdW-DF2 search for a saddle and its ends in our DFT code, with the learned potential PET-MAD choosing the steps (96 atoms): 604 s on 16 vCPUs (AMD EPYC).", "r²SCAN+rVV10 single point on a slab in our DFT code, with a search for lower electronic states, 2 runs (92 to 96 atoms): 101 to 471 s each on 16 vCPUs (AMD EPYC, Intel Xeon).", "optB88-vdW single point on a slab in our DFT code, with a search for lower electronic states, 2 runs (92 to 96 atoms): 39 to 350 s each on 16 vCPUs (AMD EPYC, Intel Xeon).", "RPBE single point on a slab in our DFT code, with a search for lower electronic states, 2 runs (92 to 96 atoms): 32 to 135 s each on 16 vCPUs (AMD EPYC).", "rev-vdW-DF2 force constants of an adsorbate by finite differences in our DFT code (96 atoms): 194 s on 16 vCPUs (AMD EPYC)."]}